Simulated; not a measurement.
{"step": "Al(CH3)Cl2* → Al(CH3)Cl* + Cl*", "face": "RhAl(110)", "about": "Part of a network of reactions for the thermal atomic layer deposition of RhAl on itself. The slab was cut from the crystal at rev-vdW-DF2's lattice (a = 2.990 Å), and is 6.4 Å thick, with its lowest 50% of atoms held and Al and Rh outermost. In rev-vdW-DF2 it had the lowest surface energy of 8 endings of 5 low-index faces that aren't polar, each in its smallest cell, at chemical potentials midway between those of the film's equilibria with its two neighbouring solids. In rev-vdW-DF2's tests of this slab with Cl, CO and an adatom, a finer k-mesh than the energies' moved an energy of adsorption by up to 0.04 eV (2.3%), a wider cell (where the site was the same) by 0.009 eV (0.5%), and more held layers by 0.06 eV (3.7%), where the percentages are of those energies' mean size.", "method": "Plane-wave PAW DFT in our DFT code. rev-vdW-DF2 made the structures and vibrations, from starts that learned potentials proposed, and r²SCAN+rVV10, optB88-vdW and RPBE are single points on those structures. optB88-vdW is close kin to rev-vdW-DF2, so their agreement shows little, and RPBE has no dispersion, so it binds large fragments too weakly. A star marks what is adsorbed. Each fragment is alone in its cell on a clean face, where a film that grows is crowded and rough. Energies are electronic, with no zero-point energy unless they say so. The slab is Al32Rh32, with its lowest 32 atoms held, in a cell of 1.01 nm² by 25 Å, with a dipole correction. Its k-mesh is 2×2 shifted for structures and 3×3 for energies, which are extrapolated from a Gaussian smearing of 0.2 eV. Each energy had a search for lower electronic states. rev-vdW-DF2's also tested for a magnet, and the other methods have spin only where it found one. Wavenumbers are with the slab held still, so by the reduced mass the stretch of a bond to one of its atoms is too low, by up to about half where that atom is much the lighter. Reactants and products are each at their lowest found, and apart, from runs that aren't among those timed here. Free molecules and solids were relaxed in rev-vdW-DF2 too, in cells and meshes of their own, and each method has one cutoff for them and the slab. Atoms count as bonded within 1.22 times the sum of their covalent radii plus 0.1 Å, and hollows of different stacking aren't told apart.", "search": "The learned potential PET-MAD began 18 scans and 40 guesses with the bonds half made, and refined the lowest, which it also tried at 24 other places. Another learned potential climbed from 32 copies of the lowest tops. DFT tried 3 of the lowest paths, and a lower one may exist. Moves between sites and conformers are taken to be faster than the step. One calculator jumped between all these structures, which is the likely cause of any warning on its trajectory's energy.", "known_errors": ["Against 15 barriers of small molecules on Ru, Rh, Ir and NiAl, derived from measurements (three are those of functionals that match molecular beams, one of them RPBE), the mean absolute error was 0.41 eV (46% of the mean size) in rev-vdW-DF2, 0.50 (55%) in r²SCAN+rVV10, 0.35 (39%) in optB88-vdW and 0.16 (18%) in RPBE. On average rev-vdW-DF2 put the 7 from the gas 0.56 eV (77%) too low, the 5 splittings on the surface 0.29 eV (31%) too low and the 3 recombinations 0.28 eV (22%) too high. In rev-vdW-DF2, 29 differences between them of over 0.2 eV (0.87 on average) were 58% off, and 86% had the right sign. So rev-vdW-DF2 missed our pass mark (0.2 eV and 25%, with differences under 50% off and 85% right in sign). RPBE met it. Trends between faces are barely tested. No measured case had a halogen, a precursor or a large ligand, or was on Mo or a silicide.", "In all 26 whole reactions that were checked against tabulated enthalpies (of metal halides, carbonyls and RuO₄), all four methods put the way from the gaseous precursor to the film too far uphill, by a mean 1.6 to 1.9 eV a molecule (47% to 57% of the mean size). Their spread doesn't show this error, and how it's shared among the steps is unknown.", "A random 162 steps were searched again on PET-MAD alone, about three times as hard and from another seed. In rev-vdW-DF2 its top was over 0.1 eV lower (about 14% of a typical barrier) in 24, and that much higher in 11. Only 10 of the lower ones were converged saddles that lead to the products, and those were at most 0.5 eV lower.", "As a test of the program alone, VASP made r²SCAN+rVV10 single points on the same structures for 1099 steps of smaller fragments without spin. Its barriers differed from our DFT code's by a mean 0.004 eV (0.6% of their mean size), and by at most 0.03."], "outcome": "In DFT a rough band between a minimum of the reactants and one of the products showed no saddle above both, so the top is the highest minimum on it.", "top_above_the_reactants_eV": {"rev-vdW-DF2": 0.01, "r²SCAN+rVV10": -0.02, "optB88-vdW": 0.03, "RPBE": 0.04, "range": "0.06 eV, of values near zero (0.05 eV without RPBE)"}, "top_above_the_free_molecule_eV": {"rev-vdW-DF2": -1.81, "r²SCAN+rVV10": -2.09, "optB88-vdW": -1.77, "RPBE": -0.72, "range": "1.37 eV, 86% of their mean size (0.32 eV without RPBE)", "signs": "agree"}, "reaction_energy_eV": {"rev-vdW-DF2": -0.07, "r²SCAN+rVV10": -0.06, "optB88-vdW": -0.06, "RPBE": -0.1, "range": "0.04 eV, of values near zero (0.01 eV without RPBE)", "signs": "agree"}, "rates": {"about": "By transition-state theory, at kT/h over the highest in free energy of the top and the two sides, with no tunnelling, diffusion or count of equivalent paths. Where two fragments meet, a constant is per site, and is to be multiplied by both coverages. The adsorbate's atoms vibrate harmonically on a rigid slab, with imaginary modes and those under 50 cm⁻¹ raised to that, which understates the entropy of what is loosely bound.", "°C": [200, 300, 400], "forward": "In every method its free energy only falls, so it's at the theory's ceiling of kT/h, about 1e13 per s.", "backward": {"rev-vdW-DF2_zero_point_change_to_the_top_eV": 0.0, "rev-vdW-DF2_prefactor_over_the_top_at_300_°C_per_s": "4.9e+13", "log10_rate_constant_per_s": {"rev-vdW-DF2": [12.2, 12.4, 12.6], "r²SCAN+rVV10": [12.3, 12.5, 12.7], "optB88-vdW": [12.4, 12.6, 12.7], "RPBE": [11.9, 12.2, 12.4], "range": [0.5, 0.4, 0.3], "range_without_RPBE": [0.2, 0.2, 0.1]}}, "from_the_gas": {"about": "Of an ideal gas that is trapped at every collision, and then either leaves or takes this step, on 15 sites a nm².", "collisions_per_site_and_s_at_10_Pa": [7600.0, 6900.0, 6400.0], "log10_chance_per_collision": {"rev-vdW-DF2": [0.0, 0.0, 0.0], "r²SCAN+rVV10": [0.0, 0.0, 0.0], "optB88-vdW": [0.0, 0.0, 0.0], "RPBE": [0.0, 0.0, 0.0], "range": [0.0, 0.0, 0.0], "range_without_RPBE": [0.0, 0.0, 0.0]}}}, "in_rev-vdW-DF2": {"apart": {"Al(CH3)Cl2*": "Al to 1 Al and 1 Rh; Cl to 1 Rh; Cl to 1 Al and 1 Rh", "Al(CH3)Cl*": "Al to 2 Al and 2 Rh; Cl to 1 Al", "Cl*": "Cl to 1 Al and 2 Rh"}, "along_the_path": {"before": {"eV_against_the_top_on_the_structures_mesh": -0.03, "parting_Al1–Cl6_Å": 2.55, "bonded": "Al to 1 Al and 1 Rh; Cl to 1 Al and 1 Rh; Cl to 1 Rh"}, "top": {"eV_against_the_top_on_the_structures_mesh": 0.0, "parting_Al1–Cl6_Å": 3.17, "bonded": "Al to 1 Al and 1 Rh; Cl to 1 Al and 1 Rh; Cl to 1 Rh"}, "after": {"eV_against_the_top_on_the_structures_mesh": 0.0, "parting_Al1–Cl6_Å": 3.17, "bonded": "Al to 1 Al and 1 Rh; Cl to 1 Al and 1 Rh; Cl to 1 Rh"}}, "at_the_top": {"bonds_to_the_slab_Å": {"Al1–Rh(s)": [2.39], "Al1–Al(s)": [3.04], "Cl6–Al(s)": [2.36], "Cl6–Rh(s)": [2.62], "Cl7–Rh(s)": [2.59]}, "own_bonds_Å": {"Al1–C2": 1.95, "C2–H3": 1.1, "C2–H4": 1.1, "C2–H5": 1.1, "Al1–Cl7": 2.27}, "bader_charge_e": -0.06, "bader_charges_e": {"Al1": 2.04, "C2": -0.72, "H3": 0.02, "H4": 0.01, "H5": 0.01, "Cl6": -0.68, "Cl7": -0.73}, "work_function_eV": {"clean": 5.05, "with_it": 4.94}, "d_band_centre_of_the_bonded_atoms_when_clean_eV": -1.61, "largest_move_of_a_slab_atom_Å": 0.09, "wavenumbers_cm-1": "20 31 50 59 65 102 111 141 165 214 247 348 618 643 664 1165 1391 1394 2933 3009 3028", "structure_Å": "Al1 0.00 0.00 2.16; C2 -0.41 -0.78 3.90; H3 0.41 -0.64 4.61; H4 -0.62 -1.85 3.81; H5 -1.31 -0.30 4.32; Cl6 2.90 -1.27 1.93; Cl7 1.07 1.97 2.49; Al(s) 2.02 -0.40 -0.08; Rh(s) -0.52 -0.39 -0.14; Rh(s) 3.01 -2.84 -0.16; Rh(s) 1.20 2.05 -0.10"}}, "notes": ["Another path has a saddle in rev-vdW-DF2, at +0.07 eV from this top.", "No barrier was sought between the gas and its adsorbed state."], "run_times": ["a search for a fragment's poses with the learned potential PET-MAD (71 atoms): 336 s on 16 vCPUs (AMD EPYC).", "a search for a step's saddles with the learned potential PET-MAD (71 atoms): 338 s on 16 vCPUs (Intel Xeon).", "rev-vdW-DF2 search for a saddle and its ends in our DFT code, with the learned potential PET-MAD choosing the steps, 2 runs (71 atoms): 294 to 565 s each on 16 vCPUs (Intel Xeon).", "rev-vdW-DF2 relaxation of a slab in our DFT code (64 atoms): 21 s on 16 vCPUs (AMD EPYC).", "rev-vdW-DF2 single point on a slab in our DFT code, with a search for lower electronic states, 3 runs (64 to 71 atoms): 12 to 163 s each on 16 vCPUs (AMD EPYC).", "r²SCAN+rVV10 single point on a slab in our DFT code, with a search for lower electronic states, 2 runs (64 to 71 atoms): 72 to 91 s each on 16 vCPUs (AMD EPYC).", "optB88-vdW single point on a slab in our DFT code, with a search for lower electronic states, 2 runs (64 to 71 atoms): 21 to 50 s each on 16 vCPUs (AMD EPYC).", "RPBE single point on a slab in our DFT code, with a search for lower electronic states, 2 runs (64 to 71 atoms): 18 to 21 s each on 16 vCPUs (AMD EPYC).", "searches for saddles and their ends with a learned potential, and not DFT (71 atoms): 16 s on one shared H100.", "rev-vdW-DF2 force constants of an adsorbate by finite differences in our DFT code, 2 runs (71 atoms): 162 to 271 s each on 16 vCPUs (AMD EPYC)."]}